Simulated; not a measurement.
{"formula": "LiBa3US6", "space_group": "R-3c", "property": "relaxed structure and formation energy", "method": {"name": "r²SCAN+rVV10", "program": "dft", "known_error": "On compounds of Pa to Cm in our tests, with or without rVV10, it missed over 50 measured formation enthalpies by 0.07 to 0.08 eV per atom and 147 volumes by 2.2% on average. Its competing phases and elements may have used any of our builds. Put on one zero, their energies agreed within 0.13 meV per atom in nine of ten, but about one magnetic run in fifty ended in another state."}, "notes": ["A learned potential took the relaxation's first steps, and DFT finished it. No distortion of lower symmetry was looked for, except any that an order of spins or orbitals brings, so the crystal may be unstable against one.", "The values with spin–orbit coupling rest on a further run, with no atom moved and the spins started along c. All the others leave it out. With Pa to Cm we haven't tested the coupling's effect on the formation energy against measurement, and it can differ much between functionals and between programs.", "The hull is built from a list of measured and predicted phases of these elements, in the same method. Most of those were relaxed by a learned potential and then loosely by DFT, which in a few left the potential's cell as it was.", "In our tests the cohesive energies of Th to Cm missed by up to 1 eV per atom.", "The formation energy is relative to bcc Li, bcc Ba, α-U and orthorhombic S₈.", "Our list of phases has no other structure of this formula, so none was compared.", "A partly filled 5f shell has several states in r²SCAN, and a calculation can end in one that is up to 0.1 eV per atom above the lowest, with another gap and another ranking of the magnetic orders.", "The moments on uranium are the spins alone, without the orbital moment, which opposes the spin and is usually as large or larger. The real moments on uranium, and their order, may be quite different, or they may vanish.", "Uranium has no stable isotope, so this crystal is radioactive.", "With spin–orbit coupling a gap in r²SCAN+rVV10 is usually too narrow, so it needn't be nearer the real one than the gap without.", "r²SCAN+rVV10 can choose the wrong magnetic order, or give one to a crystal that really has none."], "values": {"formation_energy_eV_per_atom": -2.136, "energy_above_hull_meV_per_atom": 0, "cohesive_energy_eV_per_atom": 5.12, "band_gap_eV": 1.49, "gap_is_direct": true, "least_direct_gap_eV": 1.49, "density_g_per_cm3": 4.72, "volume_Å3_per_atom": 27.15, "magnetic_order": "antiferromagnetic", "kind_of_order_is_decided_in_this_method": true, "net_moment_μB_per_formula_unit": 0.0, "formation_energy_with_spin_orbit_eV_per_atom": -2.146, "band_gap_with_spin_orbit_eV": 1.25, "dimensions_of_bonding": 3, "is_polar": false, "nearest_neighbours_Å": {"U–S": 2.61, "Li–S": 2.85, "Ba–S": 3.15}, "neighbours": {"Li": "6 S at 2.85 Å [distorted LiS₆ trigonal prism]", "Ba": "8 S at 3.15 to 3.40 Å", "U": "6 S at 2.61 Å [US₆ octahedron]", "S": "1 U at 2.61 Å, 1 Li at 2.85 Å and 4 Ba at 3.15 to 3.40 Å"}, "shortest_distances_of_other_pairs_Å": {"Li–U": 3.47}, "lowest_mixture_of_other_formulas": [{"formula": "Li2Ba2US5", "space_group": "C2/m", "share_of_atoms": 0.455, "formation_energy_eV_per_atom": -2.041, "structure_is_by_analogy": true}, {"formula": "Ba4US6", "space_group": "R-3c", "share_of_atoms": 0.25, "formation_energy_eV_per_atom": -2.307, "structure_is_by_analogy": true}, {"formula": "Ba2US6", "space_group": "P4_2/nmc", "share_of_atoms": 0.204, "formation_energy_eV_per_atom": -1.781, "structure_is_from": "the Materials Project"}, {"formula": "BaS", "space_group": "Fm-3m", "share_of_atoms": 0.091, "formation_energy_eV_per_atom": -2.448, "structure_is_from": "the Materials Project"}], "energy_above_that_mixture_meV_per_atom": -45}, "structure": {"cell": {"a": 12.207, "c": 13.884}, "sites": [["Li", "6a", 0, 0, 0.25], ["Ba", "18e", 0.3741, 0, 0.25], ["U", "6b", 0, 0, 0], ["S", "36f", 0.0261, 0.1835, 0.3884]], "relaxed_in": "r²SCAN+rVV10", "before_relaxation": {"source": "a guess, made by putting other elements into another crystal's structure, and relaxing or resizing it with learned potentials", "space_group": "R-3c", "cell": {"a": 12.319, "c": 14.022}, "sites": [["Li", "6a", 0, 0, 0.25], ["Ba", "18e", 0.3729, 0, 0.25], ["U", "6b", 0, 0, 0], ["S", "36f", 0.0252, 0.1826, 0.3894]]}}, "notes_on_the_results": {"notes": ["Through its 6 S, Li shares faces with 2 U, edges with 9 Ba, and corners with 6 Ba. Through its 8 S, Ba shares faces with 4 Ba and 2 U, edges with 3 Li and 4 Ba, and corners with 2 Li, 4 Ba and 2 U. Through its 6 S, U shares faces with 2 Li and 6 Ba, and corners with 6 Ba.", "The relaxed crystal is itself among the listed phases, one built by analogy with a form of Ba₃AgUS₆.", "The band gap is direct, at the zone-boundary point k = (0.5, 0.5, 0). The valence bands are as high at the zone-boundary point k = (0, 1, 0.5), to within 0.01 eV. r²SCAN puts the filled 5f levels of uranium too high and the empty ones too low, so the real gap may be much wider than r²SCAN's. Here k is in the reciprocal axes of the conventional cell."]}, "run_times": {"relaxation_and_ground_state": ["The learned potential PET-OMat, first guess at the structure, which DFT may not use (22 atoms): 9 s on 4 vCPUs (Intel Xeon).", "r²SCAN+rVV10 single point, 8 runs (spin-polarised): from 5 s (22 atoms, 3×3×3 k-mesh, light settings) to 25 s (44 atoms, 8 k-points, light settings) on 16 vCPUs, summing to 2.1 min.", "r²SCAN+rVV10 single point, 2 runs (22 atoms, light settings): 11 s (3×3×3 k-mesh) and 15 s (16 k-points, spin-polarised) on 4 vCPUs (AMD EPYC).", "r²SCAN+rVV10 relaxation (22 atoms, 3×3×3 k-mesh, spin-polarised, 5 steps): 97 s on 16 vCPUs (Intel Xeon).", "r²SCAN+rVV10 single point with band energies, 3 runs (22 atoms, spin-polarised): from 15 s (3×3×3 k-mesh, bands at 11 k-points) to 58 s (80 k-points, bands at 35 k-points) on 16 vCPUs (Intel Xeon), summing to 92 s.", "r²SCAN+rVV10+SOC single point with band energies, 2 runs (22 atoms, 3×3×3 k-mesh): 18 s (bands at 11 k-points) and 19 s (with a search for the band edges over many further k-points) on 16 vCPUs (AMD EPYC).", "Together these used 97 vCPU-minutes."]}}